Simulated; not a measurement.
{"formula": "Ca8NiZn2", "space_group": "C2/m", "property": "electric field gradients and quadrupole couplings", "method": {"name": "r²SCAN", "program": "our DFT code", "known_error": "These runs use our DFT code's usual PAW data, as the ground state did."}, "notes": ["The gradients are for atoms at rest. Vzz is the tensor's principal value of largest size. A coupling is the size of eQVzz/h, for the isotope's tabulated quadrupole moment Q (Stone, IAEA, INDC(NDS)-0833, 2021). A site's number counts its element's sites in the structure's order.", "The gradients are those of the magnetic state, whose order, uneven filling of the orbitals or slight distortion can give a site a gradient or an asymmetry that the structure's symmetry forbids. Where it makes a site's atoms differ, the largest is given. An NQR line leaves out the hyperfine field of that order, which would split it.", "The remaining notes are on the crystal's structure and ground state.", "r²SCAN can give a metal moments that are too large, or that the real one lacks, and can choose the wrong order."], "caution": "Some of these results are doubtful; see the notes after them.", "values": {"sites": {"Ca1": {"Vzz_1e21_V_per_m2": 1.44, "asymmetry": 0.09, "isotope": "43Ca", "quadrupole_coupling_size_MHz": 1.42, "highest_NQR_line_MHz": 0.304}, "Ca2": {"Vzz_1e21_V_per_m2": -1.06, "asymmetry": 0.22, "isotope": "43Ca", "quadrupole_coupling_size_MHz": 1.04, "highest_NQR_line_MHz": 0.222}, "Ca3": {"Vzz_1e21_V_per_m2": 1.2, "asymmetry": 0.25, "isotope": "43Ca", "quadrupole_coupling_size_MHz": 1.19, "highest_NQR_line_MHz": 0.253}, "Ca4": {"Vzz_1e21_V_per_m2": 1.3, "asymmetry": 0.91, "isotope": "43Ca", "quadrupole_coupling_size_MHz": 1.28, "highest_NQR_line_MHz": 0.251}, "Ni": {"Vzz_1e21_V_per_m2": -2.14, "asymmetry": 0.15, "isotope": "61Ni", "quadrupole_coupling_size_MHz": 8.36, "highest_NQR_line_MHz": 4.2}, "Zn": {"Vzz_1e21_V_per_m2": -1.54, "asymmetry": 0.38, "Vzz_axis": "at 89° to its shortest bond (to Ca)", "isotope": "67Zn", "quadrupole_coupling_size_MHz": 4.53, "highest_NQR_line_MHz": 1.32}}}, "structure": {"cell": {"a": 22.37, "b": 4.211, "c": 7.837, "beta": 91.87}, "sites": [["Ca", "4i", 0.1031, 0, 0.5225], ["Ca", "4i", 0.1239, 0, 0.0186], ["Ca", "4i", 0.2651, 0, 0.2952], ["Ca", "4i", 0.4936, 0, 0.7705], ["Ni", "2a", 0, 0, 0], ["Zn", "4i", 0.3375, 0, 0.6941]], "relaxed_in": "r²SCAN", "starting_structure": "a calculated one from the Alexandria database"}, "ground_state": {"method": "r²SCAN", "program": "our DFT code", "energy_above_hull_meV_per_atom": 63, "magnetic_order": "ferromagnetic", "kind_of_order_is_decided_in_this_method": false}, "notes_on_the_results": {"notes": ["At Zn, a coarser mesh of k-points changes the gradient by 21%.", "The gradient at Ni is less sure than the known error says. In our repeats of gradients over 0.3 × 10²¹ V/m² that passed our other checks, our DFT code's and VASP's sizes differed by over a quarter at 17 of 48 sites of Ni, against 4% of the sites of most other elements.", "At Ca1, Ca2, Ca3, Ca4 and Ni, a coarser mesh of k-points may change the gradient by up to a quarter, or by 0.04 × 10²¹ V/m² where it is small.", "Where the asymmetry is near 1, Vzz's sign and axis say little.", "The remaining notes are on the crystal's structure and ground state.", "The magnetic order is undecided, since no order with opposed spins was tried."]}, "run_times": {"this_property": ["Our DFT code, r²SCAN single point with electric field gradients (11 atoms, 540 k-points, spin-polarised): 4.4 min on 16 vCPUs (Intel Xeon).", "Our DFT code, r²SCAN single point with electric field gradients on a coarser k-mesh as a check (11 atoms, 288 k-points, spin-polarised): 2.9 min on 16 vCPUs (Intel Xeon).", "Together these used 1.9 vCPU-hours."]}}